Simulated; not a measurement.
{"formula": "Ce6NbO12", "space_group": "R-3", "property": "relaxed structure and formation energy", "method": {"name": "r²SCAN+U (U = 1 eV on Ce)", "program": "dft", "known_error": "On oxides and halides of Ce and uranium in our tests, it missed measured formation enthalpies by 0.04 eV per atom on average."}, "notes": ["A learned potential took the relaxation's first steps, and DFT finished it. No distortion of lower symmetry was looked for, except any that an order of spins or orbitals brings, so the crystal may be unstable against one.", "The hull is built from a list of measured and predicted phases of these elements, in the same method. Most of those were relaxed by a learned potential and then loosely by DFT, which in a few left the potential's cell as it was.", "The energies of the metals with a U, and of O₂, F₂ and Cl₂, each have a shift that is fitted to measured formation enthalpies.", "The states at the Fermi level are averaged over about 0.1 eV.", "A label such as O1 counts that element's sites, in the structure's order.", "The formation energy is relative to Ce's fitted energy, bcc Nb and O₂'s fitted energy.", "Our list of phases has no other structure of this formula, so none was compared.", "The electrons with a U may settle in several states, and this is the lowest that a search found in this cell. The moment on Ce is the spin alone, without the orbital moment, which opposes the spin and is usually larger.", "r²SCAN+U can choose the wrong magnetic order, or give one to a crystal that really has none."], "caution": "Some of these results are doubtful; see the notes after them.", "values": {"formation_energy_eV_per_atom": -3.744, "energy_above_hull_meV_per_atom": 0, "band_gap_eV": 0.0, "states_at_fermi_level_per_eV_per_atom": 0.94, "unenhanced_sommerfeld_coefficient_mJ_per_K2_per_mol_of_atoms": 2.21, "density_g_per_cm3": 6.45, "volume_Å3_per_atom": 15.26, "magnetic_order": "ferromagnetic", "kind_of_order_is_decided_in_this_method": false, "net_moment_μB_per_formula_unit": 5.0, "dimensions_of_bonding": 3, "is_polar": false, "nearest_neighbours_Å": {"Nb–O": 2.02, "Ce–O": 2.28}, "neighbours": {"Ce": "7 O at 2.28 to 2.67 Å", "Nb": "6 O at 2.02 Å [NbO₆ octahedron, angles 85 to 95°]", "O1": "4 Ce at 2.28 to 2.45 Å", "O2": "1 Nb at 2.02 Å and 3 Ce (1 at 2.42, 1 at 2.51 and 1 at 2.67 Å)"}, "shortest_distances_of_other_pairs_Å": {"Ce–Nb": 3.7, "Ce–Ce": 3.71}, "lowest_mixture_of_other_formulas": [{"formula": "Ce3NbO7", "space_group": "Cmcm", "share_of_atoms": 0.579, "formation_energy_eV_per_atom": -3.674, "structure_is_by_analogy": true}, {"formula": "Ce7O12", "space_group": "R-3", "share_of_atoms": 0.333, "formation_energy_eV_per_atom": -3.819, "structure_is_from": "the Materials Project"}, {"formula": "Ce2O3", "space_group": "Ia-3", "share_of_atoms": 0.088, "formation_energy_eV_per_atom": -3.795, "structure_is_from": "the Materials Project"}], "energy_above_that_mixture_meV_per_atom": -11}, "structure": {"cell": {"a": 10.164, "c": 9.72}, "sites": [["Ce", "18f", 0.0485, 0.2569, 0.6524], ["Nb", "3a", 0, 0, 0], ["O", "18f", 0.0357, 0.2251, 0.402], ["O", "18f", 0.0398, 0.1862, 0.8919]], "relaxed_in": "r²SCAN+U (U = 1 eV on Ce)", "before_relaxation": {"source": "a calculated one from the Alexandria database", "space_group": "R-3", "cell": {"a": 10.158, "c": 9.662}, "sites": [["Ce", "18f", 0.0497, 0.2577, 0.654], ["Nb", "3a", 0, 0, 0], ["O", "18f", 0.0357, 0.2244, 0.4012], ["O", "18f", 0.0394, 0.1943, 0.8925]]}}, "notes_on_the_results": {"notes": ["One compound that might be among its lowest competing phases, Ce₁₆O₂₇ (from the Materials Project, space group P1, with 86 atoms in its primitive cell), went uncalculated, so the energy above the hull may be too low.", "Through its 7 O, Ce shares edges with 8 Ce and 1 Nb, and corners with 2 Ce and 1 Nb. Through its 6 O, Nb shares edges with 6 Ce, and corners with 6 Ce.", "The relaxed crystal is itself among the listed phases, one from Alexandria.", "The magnetic order is undecided, since the lowest states are too close to rank with confidence.", "Occupations of the f shells' natural orbitals, out of 1 for each spin, with U = 1 eV on Ce: Ce, majority 0.82, 0.06, 0.03 × 2, 0.02 × 2, 0.01 and minority 0.05, 0.02 × 3, 0.01 × 3.", "Its Fermi level lies less than 0.1 eV below a gap of about 1.2 eV, with 1 hole between them for every 19 atoms.", "The crystal comes out as a metal with its U, which suits insulators: a U favours moments, and an order of charges or orbitals that would open a gap can be missed."]}, "run_times": {"relaxation_and_ground_state": ["The learned potential PET-MAD, first guess at the structure, which DFT may not use (19 atoms): 18 s on 4 vCPUs (AMD EPYC).", "r²SCAN+U single point, 5 runs (19 atoms): from 42 s (3×3×3 k-mesh, spin-polarised, light settings) to 2.2 min (54 k-points, spin-polarised) on 4 vCPUs, summing to 5.8 min.", "r²SCAN+U single point, 19 runs (spin-polarised): from 20 s (19 atoms, 100 k-points, light settings) to 15 min (19 atoms, 432 k-points) on 16 vCPUs, summing to 60 min.", "r²SCAN+U single point (38 atoms, 216 k-points, spin-polarised): 5.0 min on 32 vCPUs (AMD EPYC).", "r²SCAN+U search for the lowest filling of the orbitals, 2 runs (19 atoms, 3×3×3 k-mesh, spin-polarised, light settings): 54 s to 5.7 min each on 4 vCPUs (Intel Xeon).", "r²SCAN+U relaxation (19 atoms, 160 k-points, spin-polarised, 9 steps): 5.0 min on 16 vCPUs (AMD EPYC).", "r²SCAN+U single point with band energies, 2 runs (19 atoms, 432 k-points, spin-polarised): 92 s (bands at 50 k-points) and 1.8 min (bands at 138 k-points) on 16 vCPUs (AMD EPYC).", "Together these used 22 vCPU-hours."]}}